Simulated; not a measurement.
{"formula": "ScTaO4", "space_group": "Pnc2", "property": "point defect", "of": {"defect": "interstitial O"}, "method": {"name": "HSE06 supercell at one k-point, with the atoms held where r²SCAN left them after a search in PBEsol, and corrected for its size", "program": "VASP 6.6.1, with our DFT code for the band gap and the permittivities, and pydefect 0.10.1 for the correction"}, "notes": ["Charges from +4 to −2 were calculated, in a supercell of 96 atoms whose images lie 11.1 Å apart. There, at one mean-value k-point, away from Γ, VASP relaxed 24 defect structures with PBEsol, and then, with r²SCAN, the best at each charge that the defect held. A relaxation stops, often at its first step in the second functional, once it is predicted to gain under 4 meV more in the first or 8 meV in the second, and that gain is counted. One that runs out of steps may have up to 50 meV left. The size correction (after Kumagai and Oba) uses a static permittivity of 21 to 27 by axis.", "Only its likeliest places were calculated, so a lower one may have been missed. Only the nearest neighbours are listed, so longer bonds may be left out.", "In such a compound of Ta, HSE06's gap may be too wide as well as too narrow, and the levels' depths err with it.", "The remaining notes are on the crystal's structure and ground state.", "In a wide-gap oxide of Ti, V, Nb, Ta, Mo or W, the gap in r²SCAN is typically 0 to 15% below the measured edge of absorption, by our tests."], "caution": "Some of these results are doubtful; see the notes after them.", "values": {"host_band_gap_eV": 5.24, "stable_charges": [2, 0, -2], "transition_levels": [{"charges": "+2/0", "above_valence_band_eV": 1.23, "below_conduction_band_eV": 4.01}, {"charges": "0/-2", "above_valence_band_eV": 2.69, "below_conduction_band_eV": 2.55}]}, "structure": {"cell": {"a": 5.141, "b": 4.781, "c": 5.686}, "sites": [["Sc", "2a", 0, 0, 0], ["Ta", "2b", 0.5, 0, 0.354], ["O", "4c", 0.1862, 0.212, 0.2857], ["O", "4c", 0.342, 0.738, 0.5638]], "relaxed_in": "r²SCAN", "starting_structure": "a calculated one from the Alexandria database"}, "ground_state": {"method": "r²SCAN", "program": "our DFT code", "energy_above_hull_meV_per_atom": 17, "magnetic_order": "none"}, "notes_on_the_results": {"notes": ["VASP then ran HSE06 on seven of the defect's structures and on the perfect cell, with the atoms held. Those are the states that were stable in r²SCAN or might become so, and the hybrid hasn't tested any other charge. The valence-band top is the perfect cell's highest level, moved by r²SCAN's step from its k-point to the true top, and the gap of 5.2 eV is HSE06's by our DFT code. These values leave out spin–orbit coupling, which narrows the ground state's gap by 0.02 eV.", "As the Fermi level rises through the gap, the defect's charge goes from +2 to 0, then −2. (+2/0) lies 1.23 eV above the valence-band top and 4.01 eV below the conduction-band bottom. It takes more than one electron at once (negative U), and there the charge +1 lies 0.29 eV higher. (0/−2) lies 2.69 eV above the valence-band top and 2.55 eV below the conduction-band bottom. It takes more than one electron at once (negative U), and there the charge −1 lies 0.54 eV higher.", "Counting from the valence-band top, the study from r²SCAN's energies, in the same gap, has (+2/0) at 1.16 eV; (0/−2) at 2.55 eV.", "At a charge of −2, it has 1 Ta at 2.06 Å, 3 Sc at 2.18 to 2.24 Å and 3 O at 2.21 to 2.38 Å, and one O atom has moved 1.0 Å away from it. At a charge of 0, it has 1 O at 1.50 Å. At a charge of +2, it has 2 O at 1.50 Å.", "At a charge of +2, HSE06 leaves a force of 1.6 eV/Å, net of any in the perfect cell, on an atom, so that state might gain up to some tenths of an eV by relaxing.", "The remaining notes are on the crystal's structure and ground state.", "The crystal lies 17 meV per atom above another structure of this formula, one from the Materials Project in space group P2/c."], "on_the_method": {"known_error": "This sort of defect wasn't checked systematically, but donors' levels deeper than 0.1 eV were 0.3 eV from measured ones on average, and anion vacancies' 0.5 eV."}}, "run_times": {"this_property": ["Our DFT code, r²SCAN single point (12 atoms, 72 k-points): 10 s on 4 vCPUs (AMD EPYC).", "Our DFT code, HSE06 single point with band energies (12 atoms, 36 k-points, bands at 1 k-point): 24 s on 16 vCPUs (AMD EPYC).", "Our DFT code, r²SCAN single point with band energies (12 atoms, 128 k-points, bands at 4 k-points): 13 s on 4 vCPUs (AMD EPYC).", "Our DFT code, r²SCAN DFPT Γ-point phonons, permittivity and Born charges with their ground state (12 atoms, 72 k-points, further k-points of its own for the field's response): 25 s on 16 vCPUs (AMD EPYC).", "pydefect, finite-size charge corrections, 31 runs: 2 to 3 s each on 4 vCPUs, summing to 74 s.", "Its runs, timed or not, include those on the perfect crystal, and the semilocal search for the defect's structures."]}}